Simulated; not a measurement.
{"formula": "Ba2GaNbO6", "space_group": "Fm-3m", "property": "point defect", "of": {"defect": "Nb on Ga's site"}, "method": {"name": "DD-RSH-CAM supercell at one k-point, with the atoms held where r²SCAN left them after a search in PBEsol, and corrected for its size", "program": "VASP 6.6.1, with our DFT code for the band gap and the permittivities, and pydefect 0.10.1 for the correction"}, "notes": ["Each charge's spin was chosen at a k-point that splits degenerate levels, and in PBEsol unless another came close there, so a higher one may be the true one. Only the nearest neighbours are listed, so longer bonds may be left out.", "The remaining notes are on the crystal's structure and ground state.", "In a wide-gap oxide of Ti, V, Nb, Ta, Mo or W, the gap in r²SCAN is typically 0 to 15% below the measured edge of absorption, by our tests."], "caution": "Some of these results are doubtful; see the notes after them.", "structure": {"cell": {"a": 8.064}, "sites": [["Ba", "8c", 0.25, 0.25, 0.25], ["Ga", "4a", 0, 0, 0], ["Nb", "4b", 0.5, 0.5, 0.5], ["O", "24e", 0.2516, 0, 0]], "relaxed_in": "r²SCAN", "starting_structure": "a calculated one from the Alexandria database"}, "values": {"host_band_gap_eV": 5.83, "stable_charges": null, "transition_levels": [{"charges": "+2/+1", "above_valence_band_eV": null, "below_conduction_band_eV": null}, {"charges": "+1/0", "above_valence_band_eV": null, "below_conduction_band_eV": null}, {"charges": "0/-1", "above_valence_band_eV": null, "below_conduction_band_eV": null}, {"charges": "-1/-3", "above_valence_band_eV": null, "below_conduction_band_eV": null}]}, "ground_state": {"method": "r²SCAN", "program": "our DFT code", "energy_above_hull_meV_per_atom": 0, "magnetic_order": "none"}, "notes_on_the_results": {"notes": ["Charges from +2 to −4 were calculated, in a supercell of 60 atoms whose images lie 9.9 Å apart. There, at one mean-value k-point, away from Γ, VASP relaxed 24 defect structures with PBEsol, and then, with r²SCAN, the best at each charge that the defect held. A relaxation stops, often at its first step in the second functional, once it is predicted to gain under 4 meV more in the first or 8 meV in the second, and that gain is counted. One that runs out of steps may have up to 50 meV left. The size correction (after Kumagai and Oba) uses a static permittivity of 33.", "VASP then ran DD-RSH-CAM on seven of the defect's structures and on the perfect cell, with the atoms held. Those are the states that were stable in r²SCAN or might become so, with any other spin that lay lowest in PBEsol but that neither of the two could hold, and the hybrid hasn't tested any other charge. The valence-band top is the perfect cell's highest level, moved by r²SCAN's step from its k-point to the true top, and the gap of 5.8 eV is DD-RSH-CAM's by our DFT code. DD-RSH-CAM's share of exact exchange falls from 100% at short range to 21% at long range, which is the inverse of the crystal's electronic permittivity, and is half way between at 0.3 Å. Where a band edge is made of d levels whose shell isn't full, DD-RSH-CAM's gap can be far too wide: by 1 to 3 eV in the monoxides from MnO to NiO (Liu et al., 2020, J. Phys.: Condens. Matter 32, 015502). In our tests it is 0.7 eV too wide in TiO₂, whose shell is empty, and in LiCoO₂, whose cobalt has no moment, it is 6.5 eV where HSE06 gives 4.2.", "The study in r²SCAN has these doubts. At a charge of −3, but for the move of the conduction-band bottom to HSE06's, electrons are bound hardly more deeply than in the perfect crystal, if at all, and may lie on the host. So that charge isn't counted. Whether a charge more negative than −1 is stable isn't known, since that turns on an energy that this method can't give. The hybrid ran only on its structures, so a level beside a charge of −3 isn't settled here either.", "As the Fermi level rises through the gap, the defect's charge seems to go from +2 to +1, then 0, then −1, then −3. (+2/+1) isn't settled, and came out 4.24 eV above the valence-band top and 1.59 eV below the conduction-band bottom. (+1/0) isn't settled, and came out 4.58 eV above the valence-band top and 1.25 eV below the conduction-band bottom. (0/−1) isn't settled, and came out 4.69 eV above the valence-band top and 1.15 eV below the conduction-band bottom. (−1/−3) isn't settled, and came out 4.97 eV above the valence-band top and 0.87 eV below the conduction-band bottom. It takes more than one electron at once (negative U), and there the charge −2 lies 0.10 eV higher.", "Counting from the valence-band top, the study from r²SCAN's energies, in HSE06's gap of 4.8 eV, has (+2/+1) at 3.77 eV; (+1/0) at 3.84 eV; (0/−1) at 3.88 eV; (−1/−3) at 4.37 eV; (−3/−4) at 4.50 eV. That puts (+2/+1) 1.04 eV, (+1/0) 0.97 eV, (0/−1) 0.93 eV, (−1/−3) 0.44 eV and (−3/−4) 0.31 eV below HSE06's conduction-band bottom. Not all of that study's levels are settled.", "At a charge of +2, it has 6 O at 2.01 Å, where Ga had 6 O at 2.03 Å. At a charge of +1, with one unpaired electron and 72% of the atoms' spin on one Nb, it has 6 O at 2.00 to 2.05 Å, where Ga had 6 O at 2.03 Å. At a charge of 0, with two unpaired electrons and 57% of the atoms' spin on one Nb, it has 6 O at 2.05 to 2.07 Å, where Ga had 6 O at 2.03 Å. At a charge of −1, with three unpaired electrons and 47% of the atoms' spin on one Nb, it has 6 O at 2.07 Å, where Ga had 6 O at 2.03 Å. At a charge of −3, with one unpaired electron and 73% of the atoms' spin on four Nb, it has 6 O at 2.06 Å, where Ga had 6 O at 2.03 Å.", "At a charge of −3, DD-RSH-CAM leaves a force of 2.1 eV/Å, net of any in the perfect cell, on an atom, so that state might gain up to some tenths of an eV by relaxing.", "Where Nb has a partly filled d or f shell, its levels are less sure, since its structures and spins come from semilocal functionals, and a hybrid too can misplace such a shell. At a charge of −3 the host's own atoms have taken moments in the hybrid, which the runs without spin lack. That can make it far too stable, so these levels and energies can't be trusted."], "on_the_method": {"known_error": "This sort of defect wasn't checked systematically, but donors' levels deeper than 0.1 eV were 0.4 eV from measured ones on average, and anion vacancies' 0.2 eV."}}, "run_times": {"this_property": ["Our DFT code, r²SCAN DFPT permittivity and Born charges with their ground state (10 atoms, 4×4×4 k-mesh, further k-points of its own for the field's response): 11 s on 4 vCPUs (AMD EPYC).", "Our DFT code, RPA@r²SCAN dielectric matrix at one q-point with its ground state (10 atoms, 4 k-points, 1,177 empty bands, 150 eV screening cutoff): 5 s on 16 vCPUs (AMD EPYC).", "Our DFT code, DD-RSH-CAM single point (10 atoms, 4×4×4 k-mesh): 13 s on 16 vCPUs (Intel Xeon).", "Our DFT code, DD-RSH-CAM's screened stand-in single point with band energies (10 atoms, 4×4×4 k-mesh, bands at 1 k-point): 14 s on 16 vCPUs (AMD EPYC).", "Our DFT code, r²SCAN single point (10 atoms, 4×4×4 k-mesh): 5 s on 4 vCPUs (Intel Xeon).", "Our DFT code, HSE06 single point with band energies (10 atoms, 4×4×4 k-mesh, bands at 1 k-point): 11 s on 16 vCPUs (AMD EPYC).", "Our DFT code, r²SCAN single point with band energies (10 atoms, 5×5×5 k-mesh, bands at 4 k-points): 5 s on 4 vCPUs (Intel Xeon).", "Our DFT code, r²SCAN DFPT Γ-point phonons, permittivity and Born charges with their ground state (10 atoms, 4×4×4 k-mesh, further k-points of its own for the field's response): 54 s on 4 vCPUs (Intel Xeon).", "pydefect, finite-size charge corrections, 31 runs: 2 to 3 s each on 4 vCPUs, summing to 77 s.", "Its runs, timed or not, include those on the perfect crystal, and the semilocal search for the defect's structures."]}}